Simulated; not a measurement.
{"formula": "CsTl3(SeO3)2", "space_group": "P-3", "property": "elastic stiffness", "method": {"name": "r²SCAN, from the stresses under strains of about 1% with the atoms relaxed, at 0 K", "program": "dft", "known_error": "In our tests of r²SCAN on semiconductors and insulators without moments, the bulk modulus was typically 6% from the measured one (167 crystals), and the shear modulus 4%, mostly too high (57)."}, "notes": ["The constants are the independent ones, in Voigt's notation, with x along a and y in the plane of a and b.", "The first three moduli are a polycrystal's, as Hill's means of Reuss's and Voigt's bounds, and they give the sound speeds and the Debye temperature. The hydrostatic bulk modulus is a single crystal's, in the limit of zero pressure. The minimum conductivity is Cahill's estimate of what vibrations alone would carry in the same solid fully disordered, at high temperature, and isn't the crystal's.", "An elastically stable crystal can still have unstable vibrations.", "The values leave out spin–orbit coupling.", "The remaining notes are on the crystal's structure and ground state.", "The gap in r²SCAN is typically 20 to 30% too narrow, by our tests.", "With spin–orbit coupling a gap in r²SCAN is usually too narrow, so it needn't be nearer the real one than the gap without."], "values": {"bulk_modulus_GPa": 27.1, "shear_modulus_GPa": 6.5, "young_modulus_GPa": 18.1, "poisson_ratio": 0.39, "elastically_stable": true, "elastic_constants_GPa": {"C11": 41.7, "C12": 29.7, "C13": 21.1, "C33": 28.3, "C44": 8.2, "C14": -2.3, "C15": -1.7}, "density_g_per_cm3": 6.42, "hydrostatic_bulk_modulus_GPa": 25.9, "bulk_modulus_bounds_GPa": [25.9, 28.4], "shear_modulus_bounds_GPa": [5.9, 7.1], "universal_anisotropy_index": 1.1, "bulk_over_shear_modulus": 4.16, "young_moduli_along_x_y_z_GPa": [16.0, 16.0, 15.8], "linear_compressibilities_along_x_y_z_per_TPa": [6.37, 6.37, 25.8], "longitudinal_sound_speed_km_per_s": 2.36, "transverse_sound_speed_km_per_s": 1.01, "mean_sound_speed_km_per_s": 1.14, "debye_temperature_K": 122, "minimum_lattice_thermal_conductivity_W_per_m_K": 0.31}, "structure": {"cell": {"a": 6.299, "c": 7.525}, "sites": [["Cs", "1a", 0, 0, 0], ["Tl", "1b", 0, 0, 0.5], ["Tl", "2d", "1/3", "2/3", 0.1588], ["Se", "2d", "1/3", "2/3", 0.6442], ["O", "6g", 0.1107, 0.4048, 0.7404]], "relaxed_in": "r²SCAN", "starting_structure": "a calculated one, made by putting other elements into a structure from the Materials Project or the Crystallography Open Database and relaxing it with the learned potential PET-OMat"}, "ground_state": {"method": "r²SCAN", "program": "dft", "energy_above_hull_meV_per_atom": 40, "magnetic_order": "none"}, "run_times": {"this_property": ["r²SCAN relaxation in a fixed cell for the elastic constants, 5 runs (12 atoms, 81 k-points): from 10 s (5 steps) to 31 s (6 steps) on 16 vCPUs (Intel Xeon), summing to 1.8 min."]}}